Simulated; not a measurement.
{"step": "WBr3* → WBr2* + Br*", "face": "tetragonal WSi₂(112)", "about": "Part of a network of reactions for the thermal atomic layer deposition of WSi2 on itself. The slab was cut from the crystal at rev-vdW-DF2's lattice (a = 3.226, c = 7.858 Å), and is 8.4 Å thick, with its lowest 57% of atoms held and Si outermost. In rev-vdW-DF2 it had the lowest surface energy of 19 endings of 9 low-index faces that aren't polar, each in its smallest cell, at chemical potentials midway between those of the film's equilibria with its two neighbouring solids. In rev-vdW-DF2's tests of this slab with Cl, CO and an adatom, a finer k-mesh than the energies' moved an energy of adsorption by up to 0.005 eV (0.3%), a wider cell (where the site was the same) by 0.04 eV (2.4%), and more held layers by 0.09 eV (5.5%), where the percentages are of those energies' mean size. Its outer atoms shift off their symmetric places, in patterns that lie within 0.02 eV a cell of one another. The film is taken to be this form of the crystal, though it may grow in another, or be amorphous.", "method": "Plane-wave PAW DFT in our DFT code. rev-vdW-DF2 made the structures and vibrations, from starts that learned potentials proposed, and r²SCAN+rVV10, optB88-vdW and RPBE are single points on those structures. optB88-vdW is close kin to rev-vdW-DF2, so their agreement shows little, and RPBE has no dispersion, so it binds large fragments too weakly. A star marks what is adsorbed. Each fragment is alone in its cell on a clean face, where a film that grows is crowded and rough. Energies are electronic, with no zero-point energy unless they say so. The slab is W24Si60, with its lowest 48 atoms held, in a cell of 1.24 nm² by 25 Å, with a dipole correction. Its k-mesh is 2×2 shifted for structures and 3×3 for energies, which are extrapolated from a Gaussian smearing of 0.2 eV. Each energy had a search for lower electronic states. rev-vdW-DF2's also tested for a magnet, and the other methods have spin only where it found one. Wavenumbers are with the slab held still, so by the reduced mass the stretch of a bond to one of its atoms is too low, by up to about half where that atom is much the lighter. Reactants and products are each at their lowest found, and apart, from runs that aren't among those timed here. Atoms count as bonded within 1.22 times the sum of their covalent radii plus 0.1 Å, and hollows of different stacking aren't told apart.", "search": "The learned potential PET-MAD began 18 scans and 40 guesses with the bonds half made, and refined the lowest, which it also tried at 24 other places. Another learned potential climbed from 32 copies of the lowest tops. DFT tried 2 of the lowest paths, and a lower one may exist. Moves between sites and conformers are taken to be faster than the step. One calculator jumped between all these structures, which is the likely cause of any warning on its trajectory's energy.", "known_errors": ["Against 15 barriers of small molecules on Ru, Rh, Ir and NiAl, derived from measurements (three are those of functionals that match molecular beams, one of them RPBE), the mean absolute error was 0.41 eV (46% of the mean size) in rev-vdW-DF2, 0.50 (55%) in r²SCAN+rVV10, 0.35 (39%) in optB88-vdW and 0.16 (18%) in RPBE. On average rev-vdW-DF2 put the 7 from the gas 0.56 eV (77%) too low, the 5 splittings on the surface 0.29 eV (31%) too low and the 3 recombinations 0.28 eV (22%) too high. In rev-vdW-DF2, 29 differences between them of over 0.2 eV (0.87 on average) were 58% off, and 86% had the right sign. So rev-vdW-DF2 missed our pass mark (0.2 eV and 25%, with differences under 50% off and 85% right in sign). RPBE met it. Trends between faces are barely tested. No measured case had a halogen, a precursor or a large ligand, or was on Mo or a silicide.", "In all 26 whole reactions that were checked against tabulated enthalpies (of metal halides, carbonyls and RuO₄), all four methods put the way from the gaseous precursor to the film too far uphill, by a mean 1.6 to 1.9 eV a molecule (47% to 57% of the mean size). Their spread doesn't show this error, and how it's shared among the steps is unknown.", "A random 162 steps were searched again on PET-MAD alone, about three times as hard and from another seed. In rev-vdW-DF2 its top was over 0.1 eV lower (about 14% of a typical barrier) in 24, and that much higher in 11. Only 10 of the lower ones were converged saddles that lead to the products, and those were at most 0.5 eV lower.", "As a test of the program alone, VASP made r²SCAN+rVV10 single points on the same structures for 1099 steps of smaller fragments without spin. Its barriers differed from our DFT code's by a mean 0.004 eV (0.6% of their mean size), and by at most 0.03."], "outcome": "The top is a saddle that was converged on DFT's forces, with a negative curvature along its mode. DFT relaxations from its two sides gave the structures before and after it. Those could stop at 0.05 eV/Å, so either may be a shelf and no true minimum.", "top_above_the_reactants_eV": {"rev-vdW-DF2": 0.18, "r²SCAN+rVV10": 0.19, "optB88-vdW": 0.18, "RPBE": 0.15, "range": "0.04 eV, 23% of their mean size (0.01 eV without RPBE)"}, "reaction_energy_eV": {"rev-vdW-DF2": -0.24, "r²SCAN+rVV10": -0.29, "optB88-vdW": -0.27, "RPBE": -0.44, "range": "0.20 eV, 65% of their mean size (0.05 eV without RPBE)", "signs": "agree"}, "rates": {"about": "By transition-state theory, at kT/h over the highest in free energy of the top and the two sides, with no tunnelling, diffusion or count of equivalent paths. Where two fragments meet, a constant is per site, and is to be multiplied by both coverages. The adsorbate's atoms vibrate harmonically on a rigid slab, with imaginary modes and those under 50 cm⁻¹ raised to that, which understates the entropy of what is loosely bound.", "°C": [200, 300, 400], "forward": {"rev-vdW-DF2_zero_point_change_to_the_top_eV": -0.01, "rev-vdW-DF2_prefactor_over_the_top_at_300_°C_per_s": "1.9e+12", "log10_rate_constant_per_s": {"rev-vdW-DF2": [10.4, 10.7, 11.0], "r²SCAN+rVV10": [10.3, 10.7, 10.9], "optB88-vdW": [10.4, 10.8, 11.0], "RPBE": [10.7, 11.0, 11.2], "range": [0.4, 0.3, 0.3], "range_without_RPBE": [0.1, 0.1, 0.1]}}, "backward": {"rev-vdW-DF2_zero_point_change_to_the_top_eV": -0.01, "rev-vdW-DF2_prefactor_over_the_top_at_300_°C_per_s": "1.1e+12", "log10_rate_constant_per_s": {"rev-vdW-DF2": [7.6, 8.4, 8.9], "r²SCAN+rVV10": [7.0, 7.9, 8.5], "optB88-vdW": [7.2, 8.1, 8.7], "RPBE": [5.7, 6.8, 7.6], "range": [1.9, 1.6, 1.3], "range_without_RPBE": [0.6, 0.5, 0.4]}}}, "in_rev-vdW-DF2": {"apart": {"WBr3*": "W to 5 Si and 2 W; Br to 1 Si (×3)", "WBr2*": "W to 5 Si and 2 W; Br to 1 Si", "Br*": "Br to 1 Si"}, "along_the_path": {"before": {"eV_against_the_top_on_the_structures_mesh": -0.18, "parting_W1–Br3_Å": 2.64, "bonded": "W to 5 Si and 2 W; Br to 1 Si (×3)"}, "top": {"eV_against_the_top_on_the_structures_mesh": 0.0, "parting_W1–Br3_Å": 3.07, "bonded": "W to 5 Si and 2 W; Br to 1 Si (×3)"}, "after": {"eV_against_the_top_on_the_structures_mesh": -0.33, "parting_W1–Br3_Å": 4.63, "bonded": "W to 5 Si and 2 W; Br to 1 Si (×3)"}}, "at_the_top": {"bonds_to_the_slab_Å": {"W1–Si(s)": [2.48, 2.49, 2.51, 2.52, 2.58], "W1–W(s)": [3.14, 3.25], "Br2–Si(s)": [2.42], "Br3–Si(s)": [2.59], "Br4–Si(s)": [2.41]}, "own_bonds_Å": {"W1–Br2": 2.75, "W1–Br3": 3.07, "W1–Br4": 2.75}, "bader_charge_e": -1.19, "bader_charges_e": {"W1": 0.36, "Br2": -0.53, "Br3": -0.49, "Br4": -0.52}, "work_function_eV": {"clean": 4.63, "with_it": 4.96}, "d_band_centre_of_the_bonded_atoms_when_clean_eV": -0.31, "largest_move_of_a_slab_atom_Å": 0.52, "wavenumbers_cm-1": "47i 42 51 61 77 92 129 131 136 149 170 198", "structure_Å": "W1 0.00 0.00 0.69; Br2 -1.92 0.85 2.47; Br3 2.42 1.04 2.28; Br4 0.51 -2.07 2.42; Si(s) -0.09 0.02 -1.82; W(s) -0.89 2.49 -1.20; W(s) 2.37 -0.74 -1.24; Si(s) 1.44 1.63 -0.51; Si(s) -1.68 -1.59 -0.47; Si(s) -2.32 0.79 0.08; Si(s) 0.75 -2.28 0.03; Si(s) 3.74 1.13 0.07"}}, "run_times": ["a search for a fragment's poses with the learned potential PET-MAD (88 atoms): 725 s on 16 vCPUs (Intel Xeon).", "a search for a step's saddles with the learned potential PET-MAD (88 atoms): 779 s on 16 vCPUs (AMD EPYC).", "rev-vdW-DF2 search for a saddle and its ends in our DFT code, with the learned potential PET-MAD choosing the steps (88 atoms): 1,539 s on 16 vCPUs (Intel Xeon).", "rev-vdW-DF2 relaxation of a slab in our DFT code (84 atoms): 26 s on 16 vCPUs (AMD EPYC).", "rev-vdW-DF2 single point on a slab in our DFT code, with a search for lower electronic states, 3 runs (84 to 88 atoms): 16 to 661 s each on 16 vCPUs (AMD EPYC, Intel Xeon).", "r²SCAN+rVV10 single point on a slab in our DFT code, with a search for lower electronic states, 2 runs (84 to 88 atoms): 82 to 134 s each on 16 vCPUs (AMD EPYC, Intel Xeon).", "optB88-vdW single point on a slab in our DFT code, with a search for lower electronic states, 2 runs (84 to 88 atoms): 29 to 51 s each on 16 vCPUs (AMD EPYC).", "RPBE single point on a slab in our DFT code, with a search for lower electronic states, 2 runs (84 to 88 atoms): 19 to 27 s each on 16 vCPUs (AMD EPYC).", "searches for saddles and their ends with a learned potential, and not DFT (88 atoms): 31 s on one shared H100.", "rev-vdW-DF2 force constants of an adsorbate by finite differences in our DFT code (88 atoms): 379 s on 16 vCPUs (AMD EPYC)."]}